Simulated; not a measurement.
{"formula": "Ti3Al", "space_group": "I4/mmm", "property": "phonon-limited electrical resistivity", "method": {"name": "An attempt at harmonic phonons and their coupling to the electrons by linear response in r²SCAN, without spin–orbit coupling, and then at the Boltzmann equation, whose result our own script scales to the converged plasma energy", "program": "dft", "known_error": "In our tests it gave 0.35 to 1.6 times the measured resistivities of 37 compounds, and typically 0.85 times."}, "notes": ["Spin fluctuations are left out, and if they are strong here they would add to the resistivity."], "caution": "Some of these results are doubtful; see the notes after them.", "structure": {"cell": {"a": 3.966, "c": 8.544}, "sites": [["Ti", "2a", 0, 0, 0], ["Ti", "4d", 0, 0.5, 0.25], ["Al", "2b", 0, 0, 0.5]], "relaxed_in": "r²SCAN", "starting_structure": "a calculated one from the Open Quantum Materials Database"}, "values": {"resistivity_300K_microohm_cm": null}, "ground_state": {"method": "r²SCAN", "program": "dft", "energy_above_hull_meV_per_atom": 26, "magnetic_order": "antiferromagnetic"}, "notes_on_the_results": {"notes": ["No value is given. The ground state has moments, which a run in PBEsol didn't keep, and this calculation is of the crystal without them.", "The run's numbers follow all the same. They may be far off.", "The DFT code relaxed the crystal again in r²SCAN, where its volume is 1.0% smaller. Linear response gave its harmonic phonons and their coupling to the electrons, on a mesh that stands for a supercell 12 Å wide. The electrons' smearing of 0.4 eV, with which the phonons were calculated, can hide a weak charge-density wave. For the sums over the Fermi surface, the phonons and their coupling were interpolated onto a much denser mesh.", "By the Boltzmann equation, phonons give a perfect crystal 46.8 μΩ cm at 300 K, as the inverse of its mean conductivity. It is 37.0 in the plane of a and b, and 101 along c.", "Carriers, in r²SCAN: a plasma energy of 3.25 eV, 0.84 states per eV per atom at the Fermi level, and a root mean square speed of 0.28 × 10⁶ m/s. The plasma energy is a root mean square over directions. It is 3.67 in the plane of a and b, and 2.20 along c.", "Scattering: λ = 0.42, and λ_tr = 0.43 with each collision counted by how much it turns the current. Half of λ_tr comes from phonons under 23.9 meV. The lifetime, by Drude's formula, is 9.87 fs.", "In μΩ cm, the resistivity is 1207 λ_tr over the square of the plasma energy in eV, times 0.93 for how fully 300 K excites the phonons, and times 1.02 for the rest: the current favours the states that scatter least, and the bands change within kT of the Fermi level. With only the temperature and the phonons' excitation changed, as in Ziman's formula, it rises by 0.384% per K at 300 K, and falls to 5.13 μΩ cm at 77 K, where that formula errs high. Half of the resistivity at 77 K comes from phonons under 20.8 meV.", "The mean free path, weighted by the current, is 3.31 nm. A square wire 8 nm wide along a, the best of three directions at right angles, would have 49.8 μΩ cm, if its walls scatter every electron diffusely. Wires in other directions may differ: in our two tests on cubic metals, they gave up to 7% more in NiAl, and about twice as much in ReO₃.", "By Drude's formula, the resistivity is scaled from the plasma energy on the Fermi surface's mesh to the converged one. The mean free path isn't scaled, and its change with the mesh isn't given. With an eighth of the points on the mesh for the Fermi surface, the resistivity comes out within 1%, and the wire's differs by under 1%. The full mesh's density of states is within 3% of the converged one. The phonons' own mesh wasn't refined. The phonons were calculated directly at none of the wavevectors that would double the primitive cell, so an instability there could be missed.", "The remaining notes are on the crystal's structure and ground state.", "The crystal lies 26 meV per atom above another structure of this formula, one from the Materials Project in space group P6_3/mmc.", "DFT often gives a metal weak moments that the real one lacks, so this one's may not be real.", "In its magnetic order, a distortion strains the crystal by up to 0.7% and shifts atoms by up to 0.01 Å, which is averaged out in the structure that is given."]}, "run_times": {"this_property": ["r²SCAN single point (4 atoms, 128 k-points): 3 s on 4 vCPUs (AMD EPYC).", "r²SCAN relaxation (4 atoms, 600 k-points, 5 steps): 9 s on 4 vCPUs (AMD EPYC).", "r²SCAN relaxation (4 atoms, 3,200 k-points, 2 steps): 6 s on 16 vCPUs (AMD EPYC).", "r²SCAN DFPT electron–phonon coupling with its ground state, Boltzmann resistivity and Eliashberg equations (4 atoms, 9×9×9 k-mesh, 3×3×3 q-mesh, 24×24×24 fine k- and q-mesh): 13 min on 16 vCPUs (AMD EPYC).", "Together these used 3.5 vCPU-hours."]}}